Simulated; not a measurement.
{"formula": "La6ZrO12", "space_group": "R-3", "property": "electric field gradients and quadrupole couplings", "method": {"name": "r²SCAN", "program": "dft", "known_error": "In our tests on 74 crystals, none a known magnet or with a U, 83 quadrupole couplings lay typically 10% from the measured ones, but small ones can be far off, and in four salts with nearly degenerate d orbitals Fe's Mössbauer splittings were mostly 1.6 to 3 times too large."}, "notes": ["The gradients are for atoms at rest. Vzz is the tensor's principal value of largest size. A coupling is the size of eQVzz/h, for the isotope's tabulated quadrupole moment Q (Stone, IAEA, INDC(NDS)-0833, 2021). A site's number counts its element's sites in the structure's order.", "The gradients are those of the magnetic state, whose order, uneven filling of the orbitals or slight distortion can give a site a gradient or an asymmetry that the structure's symmetry forbids. Where it makes a site's atoms differ, the largest is given. An NQR line leaves out the hyperfine field of that order, which would split it.", "The remaining notes are on the crystal's structure and ground state.", "Without a U, r²SCAN can turn an insulating oxide or halide with moments into a metal.", "r²SCAN can give a metal moments that are too large, or that the real one lacks, and can choose the wrong order."], "caution": "Some of these results are doubtful; see the notes after them.", "values": {"sites": {"La": {"Vzz_1e21_V_per_m2": 8.12, "asymmetry": 0.45, "Vzz_axis": "at right angles to c", "isotope": "139La", "quadrupole_coupling_size_MHz": 40.4, "highest_NQR_line_MHz": 8.48}, "Zr": {"Vzz_1e21_V_per_m2": 11.5, "asymmetry": 0.0, "isotope": "91Zr", "quadrupole_coupling_size_MHz": 49.1, "highest_NQR_line_MHz": 14.7}, "O1": {"Vzz_1e21_V_per_m2": 5.4, "asymmetry": 0.11, "isotope": "17O", "quadrupole_coupling_size_MHz": 3.34, "highest_NQR_line_MHz": 1.0}, "O2": {"Vzz_1e21_V_per_m2": 1.44, "asymmetry": 0.79, "isotope": "17O", "quadrupole_coupling_size_MHz": 0.889, "highest_NQR_line_MHz": 0.244}}}, "structure": {"cell": {"a": 10.429, "c": 9.902}, "sites": [["La", "18f", 0.0572, 0.2635, 0.6571], ["Zr", "3a", 0, 0, 0], ["O", "18f", 0.0432, 0.2278, 0.4023], ["O", "18f", 0.0408, 0.1953, 0.8943]], "relaxed_in": "r²SCAN", "starting_structure": "a calculated one from the Alexandria database"}, "ground_state": {"method": "r²SCAN", "program": "dft", "energy_above_hull_meV_per_atom": 92, "magnetic_order": "ferromagnetic"}, "notes_on_the_results": {"notes": ["At Zr, O1 and O2, a coarser mesh of k-points may change the gradient by up to a quarter, or by 0.04 × 10²¹ V/m² where it is small.", "The remaining notes are on the crystal's structure and ground state.", "The ground state's Fermi level lies about 0.2 eV below a gap of about 4.4 eV, with 2 holes between them for every 19 atoms."]}, "run_times": {"this_property": ["r²SCAN single point with electric field gradients, 2 runs (19 atoms, spin-polarised): 39 s (7×7×7 k-mesh) and 67 s (686 k-points) on 16 vCPUs (AMD EPYC)."]}}